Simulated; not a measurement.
{"material": "amorphous Ge₃₅Se₄₉Te₁₆", "family": "infrared chalcogenide glasses", "design": {"base": "Se", "second": "Ge", "second_percent": 35, "third": "Te", "third_percent": 16, "fourth": null, "fourth_percent": 0}, "nominal_atomic_percent": {"Ge": 35.0, "Se": 49.0, "Te": 16.0}, "method": "One cell of this glass, which learned potentials quenched from the melt and DFT then relaxed. One cell's values scatter about the glass's. The melts were cooled under a load, which was chosen to bring six trial glasses near their measured densities. So fast a quench leaves more disorder than a real glass has, and the composition may really crystallise or unmix. VASP then calculated the cells in r²SCAN+rVV10 at one k-point, without spin. A cell counts as relaxed if no force is over 0.15 eV/Å. A learned potential proposes how the ions follow a strain or a field, and directions in which it slides are pinned. That can leave one cell's modulus a fifth too high. The moduli are Voigt's averages, an upper bound. Neighbours are counted within 0.4 Å of the sum of their covalent radii but not across four-membered rings, and their means are over the atoms. The mean bond length averages each kind of bond's median. The formation energy is from the elements' crystals and molecules, whose runs had their own cutoff and k-meshes, with no correction. The electrons' responses are plain r²SCAN's. The spectrum is of independent electrons on a finer mesh, with the empty bands raised by HSE06's shift. Tauc's line is fitted where α is 100,000 to 400,000 per cm. The index is at 1550 nm, from that spectrum alone. The index leaves out the defects' absorption, below the Tauc gap or under 0.25 eV in r²SCAN. A nearly gapless cell's index can be a fifth from the others'.", "check_against_measurements": {"summary": "Against measurements on chalcogenide films and glasses, this method's mean error, and its root-mean-square error in a change, were: density 3% low and 4% (32 cases, and 1 with no value); Young's modulus 14% low and 20% (32 cases); index 7% high and 11% (18 cases); dielectric constant κ 4% high and 24% (8 cases, and 2 with no value); Tauc gap 22% low and 29% (27 cases). Over amorphous materials of all sorts, they were 1% high and 2% for 50 bond lengths, and 1% high and 13% for 53 coordination numbers. Between like materials the Tauc gap did no better than predicting no change. There were too few cases to judge dielectric constant κ. No formation energy or thermal conductivity was compared.", "properties": {"density": {"bar": "met", "least_change_taken_as_resolved": "10%"}, "Young's modulus": {"bar": "missed, with an error in a change of 20%, against a bar of 13% and 44% for predicting no change", "least_change_taken_as_resolved": "22%"}, "refractive index": {"bar": "missed, with an error in a change of 11%, against a bar of 3.5% and 22% for predicting no change", "least_change_taken_as_resolved": "13%"}, "mean bond length": {"bar": "missed, with an error in a change of 2.7% among films, against a bar of 2% and 22% for predicting no change", "least_change_taken_as_resolved": "4%"}, "mean coordination number": {"bar": "missed, with an error in a change of 13% (15% among films), against a bar of 10% and 69% for predicting no change", "least_change_taken_as_resolved": "17%"}}, "failed": {"Tauc gap, between like materials": "an error in a change of 29%, against a bar of 9% and 24% for predicting no change"}}, "atoms_in_the_cell": {"Ge": 35, "Se": 49, "Te": 16}, "density_g_per_cm3": 4.619, "youngs_modulus_gpa": 22.091, "mean_coordination": 2.7, "mean_bond_length_angstrom": 2.445, "formation_energy_ev_per_atom": -0.131, "bulk_modulus_gpa": 14.394, "shear_modulus_gpa": 8.878, "failures": [], "structure_from_the_learned_potential": {"cubic_cell_side_angstrom": 14.396, "positions_angstrom": {"Ge": [[3.5, 11.238, 2.646], [9.376, 2.418, 7.306], [8.408, 1.8, 1.812], [13.074, 3.06, 7.6], [0.153, 6.212, 5.963], [13.157, 8.955, 4.0], [7.824, 10.54, 8.147], [3.71, 6.519, 5.387], [12.356, 0.025, 9.587], [5.879, 9.584, 4.872], [5.649, 13.951, 10.575], [3.923, 2.406, 9.899], [6.593, 10.518, 11.842], [1.522, 4.43, 2.934], [9.562, 9.322, 4.17], [11.233, 7.281, 1.585], [0.72, 3.913, 0.584], [12.129, 8.816, 10.38], [0.603, 10.291, 10.018], [1.778, 13.494, 8.805], [7.552, 0.302, 8.866], [2.703, 5.356, 11.569], [14.019, 0.616, 0.586], [9.441, 12.791, 11.28], [5.246, 7.082, 11.02], [8.62, 12.959, 3.054], [1.366, 13.444, 2.947], [7.169, 4.799, 9.012], [11.204, 7.194, 13.512], [5.115, 5.189, 2.834], [9.558, 6.159, 11.266], [0.245, 11.582, 1.907], [1.731, 12.689, 12.808], [7.211, 13.236, 14.147], [8.423, 4.849, 1.931]], "Se": [[2.226, 5.51, 6.921], [13.502, 7.771, 1.981], [13.885, 12.685, 14.223], [6.397, 0.611, 1.161], [11.498, 13.724, 11.876], [5.626, 5.165, 5.149], [8.067, 4.324, 11.135], [12.157, 1.679, 14.011], [1.856, 3.546, 10.263], [3.011, 7.368, 10.323], [5.743, 8.542, 12.812], [8.852, 7.298, 13.231], [12.645, 2.571, 9.851], [13.929, 4.781, 4.16], [10.065, 0.444, 2.765], [1.818, 9.872, 1.554], [4.987, 5.012, 12.161], [8.95, 3.38, 0.131], [10.337, 5.632, 3.067], [3.833, 0.366, 8.479], [2.953, 6.497, 3.004], [6.552, 7.105, 9.015], [2.298, 11.192, 8.575], [7.719, 8.107, 5.086], [8.785, 11.904, 0.894], [12.212, 9.201, 12.762], [9.75, 9.127, 1.806], [0.568, 8.518, 5.47], [5.393, 3.385, 8.267], [7.955, 0.062, 12.23], [2.925, 2.726, 3.8], [6.621, 6.332, 1.421], [8.814, 4.759, 7.296], [9.494, 1.613, 9.53], [7.753, 3.261, 3.575], [1.355, 10.356, 12.249], [9.066, 12.661, 8.855], [11.33, 8.25, 5.33], [5.821, 10.689, 9.619], [8.965, 10.637, 12.187], [4.068, 8.716, 6.154], [12.845, 11.224, 3.415], [5.367, 11.961, 13.363], [5.388, 9.766, 2.556], [11.692, 5.401, 12.02], [14.116, 0.743, 2.98], [4.302, 3.159, 1.921], [1.563, 1.819, 14.187], [4.93, 1.605, 11.818]], "Te": [[9.807, 11.757, 5.006], [12.627, 11.124, 9.281], [1.077, 2.295, 6.763], [6.121, 13.425, 3.718], [11.467, 2.021, 5.857], [0.225, 14.086, 6.774], [1.034, 5.997, 13.464], [7.592, 0.866, 6.31], [0.523, 14.341, 10.875], [12.579, 3.693, 1.16], [9.898, 7.932, 9.363], [2.502, 12.256, 4.922], [6.021, 11.856, 6.181], [12.7, 5.635, 7.661], [3.342, 13.541, 1.274], [0.025, 7.768, 9.656]]}}, "structure_relaxed_by_dft": {"cubic_cell_side_angstrom": 14.484, "positions_angstrom": {"Ge": [[3.659, 11.478, 2.7], [9.333, 2.424, 7.287], [8.385, 1.869, 1.667], [13.086, 3.081, 7.612], [0.197, 6.291, 5.978], [13.262, 9.054, 3.998], [7.715, 10.293, 8.405], [3.773, 6.593, 5.427], [12.32, 0.025, 9.61], [6.035, 9.693, 4.975], [5.698, 14.002, 10.61], [4.0, 2.435, 9.923], [6.606, 10.523, 12.041], [1.547, 4.485, 2.942], [9.631, 9.456, 4.06], [11.312, 7.313, 1.608], [0.75, 3.971, 0.612], [12.296, 8.68, 10.503], [0.565, 10.355, 10.108], [1.717, 13.663, 8.919], [7.563, 0.127, 8.748], [2.744, 5.367, 11.695], [14.146, 0.651, 0.625], [9.472, 12.728, 11.209], [5.308, 7.108, 11.283], [8.391, 13.19, 3.007], [1.482, 13.635, 3.0], [7.193, 4.793, 9.117], [11.281, 7.05, 13.645], [5.126, 5.253, 2.812], [9.629, 5.981, 11.409], [0.364, 11.747, 1.988], [1.758, 12.754, 12.846], [7.209, 13.394, 14.136], [8.47, 4.942, 1.988]], "Se": [[2.256, 5.597, 6.963], [13.587, 7.809, 1.999], [14.052, 12.832, 14.338], [6.45, 0.935, 0.608], [11.49, 13.735, 11.884], [5.648, 5.169, 5.116], [8.121, 4.162, 11.197], [12.29, 1.742, 14.147], [1.925, 3.548, 10.386], [3.075, 7.459, 10.588], [5.847, 8.536, 13.093], [8.93, 7.195, 13.351], [12.651, 2.574, 9.866], [14.044, 4.829, 4.207], [9.998, 0.498, 2.643], [1.935, 10.03, 1.673], [4.987, 5.026, 12.398], [9.146, 3.57, 0.174], [10.346, 5.778, 3.167], [3.77, 0.42, 8.526], [2.991, 6.565, 3.038], [6.616, 7.111, 9.257], [2.282, 11.353, 8.757], [7.836, 8.137, 4.934], [8.711, 12.078, 0.882], [12.431, 8.986, 12.891], [9.908, 9.235, 1.697], [0.599, 8.587, 5.457], [5.375, 3.503, 8.259], [8.004, 14.415, 12.107], [2.957, 2.757, 3.754], [6.655, 6.392, 1.405], [8.835, 4.791, 7.393], [9.471, 1.489, 9.468], [7.696, 3.272, 3.5], [1.195, 10.413, 12.378], [9.051, 12.543, 8.822], [11.396, 8.452, 5.322], [5.758, 10.696, 9.859], [9.009, 10.624, 12.236], [4.243, 8.747, 6.256], [12.978, 11.323, 3.403], [5.362, 12.062, 13.472], [5.503, 9.956, 2.658], [11.748, 5.198, 12.217], [14.237, 0.789, 3.015], [4.291, 3.237, 1.869], [1.595, 1.879, 14.305], [5.22, 1.704, 11.752]], "Te": [[9.761, 11.9, 4.834], [12.611, 11.044, 9.416], [1.011, 2.312, 6.786], [6.035, 13.714, 3.749], [11.472, 2.057, 5.868], [0.23, 14.172, 6.818], [0.995, 6.018, 13.517], [7.575, 0.882, 6.183], [0.403, 14.425, 10.979], [12.688, 3.715, 1.254], [10.063, 7.767, 9.548], [2.692, 12.487, 4.99], [6.154, 11.682, 6.61], [12.794, 5.692, 7.657], [3.381, 13.719, 1.232], [0.117, 7.808, 9.555]]}}, "run_times": ["melt and quench on a learned NEP in LAMMPS, and an anneal on PET-MAD-S 1.6, 6 runs (100 atoms): 960 to 1,015 s each on 4 vCPUs (AMD EPYC).", "r²SCAN+rVV10 relaxation in VASP, 6 runs (100 atoms): 441 to 1,413 s each on 16 vCPUs (AMD EPYC, Intel Xeon).", "r²SCAN response to a field in VASP, 4 runs (100 atoms): 1,812 to 2,625 s each on 16 vCPUs (AMD EPYC).", "r²SCAN+rVV10 force constants in VASP, 4 runs (100 atoms): 502 to 997 s each on 16 vCPUs (AMD EPYC, Intel Xeon).", "r²SCAN+rVV10 elastic constants in VASP, 6 runs (100 atoms): 728 to 1,623 s each on 16 vCPUs (AMD EPYC, Intel Xeon).", "HSE06 levels in VASP, 4 runs (100 atoms): 201 to 233 s each on 16 vCPUs (AMD EPYC).", "r²SCAN optical spectrum in VASP, 4 runs (100 atoms): 435 to 791 s each on 16 vCPUs (AMD EPYC)."]}